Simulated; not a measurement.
{"material": "ErSi on ZnO(10-10)", "family": "contacts to zinc oxide and gallium oxide", "design": {"semiconductor": "ZnO", "face": "(10-10)", "contact": "ErSi"}, "name": "ErSi on ZnO(10-10)", "semiconductor": "ZnO", "semiconductor_face": "(10-10)", "contact": "ErSi", "contact_structure": "CrB type", "contact_space_group": "Cmcm", "spin": "none, so any magnetic order is left out", "terminating_element": null, "segregated_element": null, "method": "Periodic cells of alternating semiconductor and contact, each with two interfaces and its own orientation of the contact, which takes the strain. The learned potential PET-MAD chose each cell's endings and arrangement. Our DFT code then relaxed all but the semiconductor's middle in r²SCAN (PAW, 480 eV). That build's own runs of the bulk crystals set its energies and levels against tables of the crystals' lattices, energies of formation and HSE06 band edges. A barrier joins r²SCAN's Fermi level to the bulk's HSE06 band edges through the electrostatic potential in that middle, with spin–orbit coupling in the valence edge. It and the interface energy are means of the cell's two interfaces. The interface energy is against the bulk semiconductor and the strained contact, whose strain energy is the learned potential's, at the chemical potentials given, which are in the middle of any range that is left free, and against the pure element for any added atoms. That with no reservoir has each cell at the potentials that favour it least, of those that the two crystals allow. A relaxation has settled once its forces are under 0.12 eV/Å and the next step promises under 0.03 eV, or once they are under 0.35 eV/Å and two steps have gained under 0.03 eV.", "check_against_measurements": {"summary": "This method failed its comparison with measurements on such contacts. Against published electron barriers of 28 contacts on ZnO and β-Ga₂O₃, it was 0.57 eV off (root mean square), and 0.28 eV too low on average. The difference between two contacts was 0.75 eV off, which is worse than the 0.25 eV of predicting none, as it makes barriers vary with the metal far more than measured ones do. Compounds and interface energies are unchecked. That comparison came before the search was made to favour stoichiometric faces, and a rerun of most of its cases was still worse than predicting none. The calculated gaps of ZnO and β-Ga₂O₃ are only 2.50 and 4.19 eV, against a measured 3.35 (as quoted in Allen's thesis, University of Canterbury, 2008) and 4.88 (as quoted by Mock et al., Physical Review B 96, 245205, 2017), so hole barriers are probably too low. So these values are this method's, and aren't known to be a real contact's.", "properties": {}}, "notes": ["the 4f electrons of Er are held in the core, as for a trivalent atom", "every interface is clean and at 0 K; the search lets the outer 3 to 4 Å of each crystal mix, which for a reactive metal can take up most or all of the contact, as that may be only 11 Å thick", "the search is short and can miss the lowest arrangement, and the barriers have no image lowering or band bending", "the k-mesh is shifted to leave out the zone's centre, so states at a band's very edge aren't sampled; a negative barrier means that the Fermi level lies in the band, and its size is rough", "VASP supplied the band edges' small steps from the k-mesh to the true extrema, and the spin–orbit shift", "the learned potential was given Y in place of Er", "in choosing the cells, any more or less O than a stoichiometric face has was priced at whichever end of the semiconductor's range of chemical potentials favours it least"], "caution": "Some of these results are doubtful; see the notes after them.", "electron_barrier_eV": -0.34, "hole_barrier_eV": 2.84, "hse06_band_gap_eV": 2.5, "interface_energy_J_per_m2": null, "interface_energy_with_no_reservoir_J_per_m2": null, "values_are": "means over the cells", "cells_without_a_result": 0, "barrier_standard_error_eV": 0.44, "barrier_standard_error_is": "from the difference between a cell's two interfaces", "chemical_potentials_against_the_elements_eV": {"Zn": -1.64, "O": -1.64, "Er": -0.88, "Si": -0.88}, "cells": [{"contact_face": "(001)", "contact_strains_percent": [2.3, 0.5], "area_angstrom2": 67.7, "formula": "Er25O68Si20Zn65", "electron_barrier_eV": -0.34, "hole_barrier_eV": 2.84, "interface_energy_J_per_m2": null, "rough_electron_barriers_at_the_semiconductors_upper_and_lower_faces_from_the_field_in_its_middle_eV": [0.11, -0.78], "k_mesh": [4, 4, 1], "largest_force_eV_per_angstrom": 0.117, "relaxation_settled": true, "thickest_mixed_layer_angstrom": 2.1, "contact_atoms": 45, "contact_atoms_over_3.6_angstrom_from_the_semiconductors": 27, "structure_from_the_learned_potential": {"lattice_angstrom": [[6.478, 5.226, 0.0], [-6.478, 5.226, 0.0], [3.929, 0.034, 38.217]], "species": ["Si", "Si", "Si", "Er", "Er", "Er", "Er", "Er", "Zn", "Zn", "O", "O", "O", "O", "Er", "O", "O", "Zn", "Zn", "O", "O", "Zn", "O", "O", "Zn", "Zn", "Zn", "Zn", "O", "O", "O", "O", "O", "O", "Zn", "Zn", "Zn", "Zn", "Zn", "O", "Zn", "O", "Zn", "O", "Zn", "O", "Zn", "O", "Zn", "O", "Zn", "O", "Zn", "O", "Zn", "O", "Zn", "O", "Zn", "O", "Zn", "O", "Zn", "O", "Zn", "O", "Zn", "O", "Zn", "O", "Zn", "O", "Zn", "O", "Zn", "O", "Zn", "O", "Zn", "O", "Zn", "O", "Zn", "O", "Zn", "O", "Zn", "O", "Zn", "O", "Zn", "O", "Zn", "O", "Zn", "O", "Zn", "O", "Zn", "O", "Zn", "O", "Zn", "Zn", "Zn", "Zn", "O", "O", "O", "O", "O", "Zn", "Zn", "O", "Zn", "Zn", "O", "O", "Zn", "Zn", "O", "O", "Zn", "O", "Zn", "O", "Zn", "O", "Zn", "O", "O", "Zn", "Zn", "O", "O", "O", "Zn", "Er", "Zn", "O", "O", "Zn", "Er", "Er", "Er", "Si", "Zn", "Si", "Si", "Er", "Si", "Si", "Er", "Er", "Er", "Er", "Er", "Si", "Si", "Si", "Er", "Er", "Er", "Si", "Si", "Si", "Er", "Er", "Er", "Si", "Si", "Si", "Er", "Er", "Er", "Si", "Si", "Si"], "cartesian_positions_angstrom": [[-0.001, 0.569, -12.898], [-2.242, 5.723, -12.847], [2.244, 5.723, -12.842], [2.143, 2.77, -12.794], [-2.149, 2.773, -12.791], [0.001, 7.95, -12.513], [4.65, 5.361, -10.662], [-4.653, 5.361, -10.662], [-1.477, 5.755, -10.632], [1.469, 5.746, -10.629], [-1.889, 2.529, -10.59], [1.884, 2.529, -10.59], [-1.489, 8.387, -10.501], [1.483, 8.387, -10.502], [-0.002, 2.89, -9.58], [-0.006, 5.226, -9.469], [-0.001, 0.567, -9.414], [3.04, 7.786, -9.358], [-3.048, 7.789, -9.357], [2.964, 5.764, -9.319], [-2.97, 5.767, -9.319], [-0.003, 8.066, -9.281], [-3.25, 3.19, -7.546], [3.251, 3.19, -7.543], [-0.001, 0.018, -7.458], [-3.19, 5.176, -7.442], [3.187, 5.176, -7.441], [-0.001, 5.19, -7.422], [0.0, 8.448, -7.451], [0.0, 3.163, -7.437], [-4.833, 5.808, -6.578], [4.832, 5.808, -6.577], [1.594, 5.834, -6.533], [-1.597, 5.833, -6.532], [1.634, 7.808, -6.504], [-1.633, 7.807, -6.502], [-1.656, 2.56, -6.513], [1.654, 2.56, -6.513], [1.618, 5.219, -4.622], [1.624, 3.24, -4.703], [-1.618, 5.218, -4.621], [-1.624, 3.239, -4.703], [4.857, 5.229, -4.639], [-1.621, 8.477, -4.694], [-4.857, 5.229, -4.64], [1.622, 8.477, -4.694], [0.0, 2.62, -3.74], [0.0, 0.64, -3.74], [-3.239, 2.62, -3.74], [3.239, 5.866, -3.74], [3.239, 2.62, -3.74], [-3.239, 5.866, -3.74], [0.0, 7.846, -3.74], [0.0, 5.866, -3.74], [3.239, 5.233, -1.87], [3.239, 3.253, -1.87], [0.0, 5.233, -1.87], [0.0, 3.253, -1.87], [0.0, 0.008, -1.87], [0.0, 8.479, -1.87], [-3.239, 5.233, -1.87], [-3.239, 3.253, -1.87], [1.619, 2.62, -0.935], [-4.858, 5.866, -0.935], [-1.619, 2.62, -0.935], [4.858, 5.866, -0.935], [-1.619, 7.846, -0.935], [-1.619, 5.866, -0.935], [1.619, 7.846, -0.935], [1.619, 5.866, -0.935], [4.858, 5.233, 0.935], [-1.619, 8.479, 0.935], [1.619, 5.233, 0.935], [1.619, 3.253, 0.935], [-4.858, 5.233, 0.935], [1.619, 8.479, 0.935], [-1.619, 5.233, 0.935], [-1.619, 3.253, 0.935], [3.239, 2.62, 1.87], [-3.239, 5.866, 1.87], [0.0, 2.62, 1.87], [0.0, 0.64, 1.87], [0.0, 7.846, 1.87], [0.0, 5.866, 1.87], [-3.239, 2.62, 1.87], [3.239, 5.866, 1.87], [0.0, 0.008, 3.74], [0.0, 8.479, 3.74], [3.239, 5.233, 3.74], [3.239, 3.253, 3.74], [-3.239, 5.233, 3.74], [-3.239, 3.253, 3.74], [0.0, 5.233, 3.74], [0.0, 3.253, 3.74], [-1.617, 7.852, 4.662], [-1.627, 5.87, 4.673], [1.622, 2.61, 4.645], [-4.857, 5.858, 4.698], [1.615, 7.853, 4.653], [1.624, 5.874, 4.655], [-1.622, 2.61, 4.645], [4.863, 5.856, 4.697], [1.647, 5.204, 6.475], [-1.662, 5.207, 6.504], [-4.838, 5.22, 6.548], [4.884, 5.221, 6.549], [1.596, 8.471, 6.54], [-1.626, 8.468, 6.557], [-1.637, 3.225, 6.54], [1.631, 3.225, 6.543], [0.001, 5.882, 7.343], [-0.003, 2.573, 7.399], [3.203, 7.821, 7.432], [3.236, 5.835, 7.47], [-3.23, 7.792, 7.452], [-0.01, 7.862, 7.481], [0.03, 0.599, 7.537], [-3.231, 5.815, 7.556], [0.015, 5.22, 9.108], [3.222, 5.121, 9.274], [-0.045, 3.236, 9.297], [-3.31, 3.212, 9.32], [0.11, 10.375, 9.385], [3.215, 3.15, 9.362], [-3.202, 5.19, 9.431], [-0.034, 8.403, 9.412], [-1.687, 2.41, 10.035], [4.892, 5.688, 10.208], [1.554, 2.501, 10.188], [1.539, 5.876, 10.202], [-1.501, 5.79, 10.291], [1.602, 7.883, 10.359], [-1.661, 7.785, 10.344], [-4.802, 5.77, 10.495], [1.356, 3.559, 11.864], [-1.716, 3.013, 11.886], [2.346, 5.48, 11.904], [-0.533, 4.685, 11.931], [4.741, 5.27, 12.143], [1.587, 8.4, 12.32], [-1.912, 8.3, 12.292], [-4.628, 5.203, 12.486], [2.61, 2.788, 13.364], [-2.983, 2.595, 13.482], [-0.193, 7.984, 13.633], [-0.285, 0.507, 13.975], [-2.497, 5.463, 14.063], [1.675, 5.573, 14.218], [-0.406, 2.013, 15.816], [-4.724, 5.063, 15.868], [-2.482, 7.249, 15.871], [1.738, 7.254, 15.912], [-0.437, 4.981, 15.931], [3.97, 5.03, 15.923], [-2.557, 2.769, 17.76], [1.782, 2.758, 17.775], [-0.389, 7.983, 17.822], [-2.565, 5.753, 17.796], [1.769, 5.708, 17.818], [-0.383, 0.499, 17.79], [3.932, 5.047, 19.712], [-4.71, 5.045, 19.7], [-0.396, 5.042, 19.704], [-2.554, 7.311, 19.717], [1.78, 7.303, 19.711], [-0.396, 2.086, 19.684], [-2.545, 2.769, 21.606], [1.746, 2.771, 21.601], [-0.37, 7.994, 21.608], [-2.554, 5.744, 21.585], [1.77, 5.738, 21.616], [-0.389, 0.512, 21.605], [3.931, 5.067, 23.492], [-4.679, 5.06, 23.504], [-0.424, 5.06, 23.505], [-2.554, 7.368, 23.488], [1.814, 7.373, 23.586], [-0.435, 2.146, 23.585]]}, "structure_relaxed_in_r2scan": {"lattice_angstrom": [[6.478, 5.226, 0.0], [-6.478, 5.226, 0.0], [3.906, 0.014, 38.052]], "species": ["Si", "Si", "Si", "Er", "Er", "Er", "Er", "Er", "Zn", "Zn", "O", "O", "O", "O", "Er", "O", "O", "Zn", "Zn", "O", "O", "Zn", "O", "O", "Zn", "Zn", "Zn", "Zn", "O", "O", "O", "O", "O", "O", "Zn", "Zn", "Zn", "Zn", "Zn", "O", "Zn", "O", "Zn", "O", "Zn", "O", "Zn", "O", "Zn", "O", "Zn", "O", "Zn", "O", "Zn", "O", "Zn", "O", "Zn", "O", "Zn", "O", "Zn", "O", "Zn", "O", "Zn", "O", "Zn", "O", "Zn", "O", "Zn", "O", "Zn", "O", "Zn", "O", "Zn", "O", "Zn", "O", "Zn", "O", "Zn", "O", "Zn", "O", "Zn", "O", "Zn", "O", "Zn", "O", "Zn", "O", "Zn", "O", "Zn", "O", "Zn", "O", "Zn", "Zn", "Zn", "Zn", "O", "O", "O", "O", "O", "Zn", "Zn", "O", "Zn", "Zn", "O", "O", "Zn", "Zn", "O", "O", "Zn", "O", "Zn", "O", "Zn", "O", "Zn", "O", "O", "Zn", "Zn", "O", "O", "O", "Zn", "Er", "Zn", "O", "O", "Zn", "Er", "Er", "Er", "Si", "Zn", "Si", "Si", "Er", "Si", "Si", "Er", "Er", "Er", "Er", "Er", "Si", "Si", "Si", "Er", "Er", "Er", "Si", "Si", "Si", "Er", "Er", "Er", "Si", "Si", "Si", "Er", "Er", "Er", "Si", "Si", "Si"], "cartesian_positions_angstrom": [[-0.002, 0.554, -12.876], [-2.276, 5.727, -12.807], [2.269, 5.737, -12.809], [2.128, 2.794, -12.763], [-2.134, 2.795, -12.765], [-0.002, 7.961, -12.407], [4.656, 5.418, -10.661], [-4.656, 5.417, -10.66], [-1.481, 5.69, -10.616], [1.477, 5.688, -10.615], [-1.878, 2.558, -10.604], [1.877, 2.559, -10.606], [-1.471, 8.486, -10.515], [1.466, 8.483, -10.522], [-0.001, 2.861, -9.588], [-0.002, 5.118, -9.488], [-0.001, 0.592, -9.425], [3.02, 7.806, -9.401], [-3.022, 7.806, -9.4], [2.992, 5.786, -9.323], [-2.995, 5.787, -9.321], [-0.001, 8.098, -9.293], [-3.253, 3.197, -7.573], [3.25, 3.197, -7.572], [-0.001, 0.041, -7.464], [-3.188, 5.18, -7.455], [3.186, 5.18, -7.456], [-0.001, 5.174, -7.457], [-0.0, 8.479, -7.46], [-0.001, 3.138, -7.459], [-4.828, 5.822, -6.577], [4.825, 5.822, -6.578], [1.585, 5.836, -6.544], [-1.587, 5.836, -6.544], [1.633, 7.814, -6.523], [-1.634, 7.814, -6.523], [-1.661, 2.571, -6.525], [1.659, 2.571, -6.524], [1.617, 5.224, -4.647], [1.624, 3.242, -4.696], [-1.617, 5.224, -4.647], [-1.624, 3.242, -4.696], [4.857, 5.228, -4.663], [-1.622, 8.474, -4.69], [-4.857, 5.228, -4.662], [1.622, 8.474, -4.69], [0.0, 2.62, -3.74], [0.0, 0.64, -3.74], [-3.239, 2.62, -3.74], [3.239, 5.866, -3.74], [3.239, 2.62, -3.74], [-3.239, 5.866, -3.74], [0.0, 7.846, -3.74], [0.0, 5.866, -3.74], [3.239, 5.233, -1.87], [3.239, 3.253, -1.87], [0.0, 5.233, -1.87], [0.0, 3.253, -1.87], [0.0, 0.008, -1.87], [0.0, 8.479, -1.87], [-3.239, 5.233, -1.87], [-3.239, 3.253, -1.87], [1.619, 2.62, -0.935], [-4.858, 5.866, -0.935], [-1.619, 2.62, -0.935], [4.858, 5.866, -0.935], [-1.619, 7.846, -0.935], [-1.619, 5.866, -0.935], [1.619, 7.846, -0.935], [1.619, 5.866, -0.935], [4.858, 5.233, 0.935], [-1.619, 8.479, 0.935], [1.619, 5.233, 0.935], [1.619, 3.253, 0.935], [-4.858, 5.233, 0.935], [1.619, 8.479, 0.935], [-1.619, 5.233, 0.935], [-1.619, 3.253, 0.935], [3.239, 2.62, 1.87], [-3.239, 5.866, 1.87], [0.0, 2.62, 1.87], [0.0, 0.64, 1.87], [0.0, 7.846, 1.87], [0.0, 5.866, 1.87], [-3.239, 2.62, 1.87], [3.239, 5.866, 1.87], [0.0, 0.008, 3.74], [0.0, 8.479, 3.74], [3.239, 5.233, 3.74], [3.239, 3.253, 3.74], [-3.239, 5.233, 3.74], [-3.239, 3.253, 3.74], [0.0, 5.233, 3.74], [0.0, 3.253, 3.74], [-1.618, 7.849, 4.678], [-1.627, 5.865, 4.675], [1.622, 2.607, 4.659], [-4.854, 5.854, 4.694], [1.616, 7.849, 4.667], [1.624, 5.869, 4.655], [-1.623, 2.606, 4.66], [4.862, 5.852, 4.696], [1.653, 5.201, 6.494], [-1.657, 5.2, 6.524], [-4.819, 5.213, 6.56], [4.885, 5.216, 6.568], [1.61, 8.461, 6.544], [-1.623, 8.46, 6.562], [-1.634, 3.218, 6.544], [1.636, 3.22, 6.543], [0.004, 5.869, 7.356], [0.002, 2.562, 7.423], [3.212, 7.813, 7.472], [3.238, 5.825, 7.487], [-3.229, 7.789, 7.482], [-0.0, 7.851, 7.499], [0.043, 0.588, 7.52], [-3.221, 5.809, 7.574], [0.03, 5.203, 9.137], [3.232, 5.13, 9.326], [-0.027, 3.218, 9.296], [-3.292, 3.212, 9.344], [0.131, 10.374, 9.396], [3.226, 3.146, 9.376], [-3.184, 5.186, 9.487], [-0.017, 8.398, 9.412], [-1.662, 2.421, 10.106], [4.922, 5.704, 10.185], [1.563, 2.5, 10.235], [1.546, 5.875, 10.217], [-1.47, 5.763, 10.33], [1.614, 7.875, 10.385], [-1.642, 7.756, 10.345], [-4.8, 5.771, 10.507], [1.367, 3.545, 11.893], [-1.706, 3.069, 11.928], [2.336, 5.483, 11.963], [-0.506, 4.703, 11.998], [4.721, 5.282, 12.139], [1.587, 8.435, 12.326], [-1.851, 8.277, 12.272], [-4.691, 5.256, 12.561], [2.714, 2.852, 13.328], [-3.036, 2.609, 13.445], [-0.167, 8.019, 13.608], [-0.349, 0.433, 14.019], [-2.516, 5.488, 14.055], [1.61, 5.582, 14.238], [-0.433, 2.036, 15.8], [-4.736, 5.101, 15.86], [-2.517, 7.294, 15.861], [1.704, 7.304, 15.896], [-0.474, 5.01, 15.95], [3.924, 5.052, 15.924], [-2.578, 2.784, 17.706], [1.742, 2.774, 17.758], [-0.428, 8.003, 17.818], [-2.595, 5.791, 17.753], [1.73, 5.762, 17.779], [-0.41, 0.556, 17.755], [3.903, 5.093, 19.655], [-4.732, 5.088, 19.633], [-0.423, 5.089, 19.649], [-2.585, 7.352, 19.649], [1.759, 7.34, 19.646], [-0.429, 2.13, 19.621], [-2.573, 2.77, 21.531], [1.724, 2.767, 21.524], [-0.398, 7.994, 21.519], [-2.578, 5.732, 21.48], [1.747, 5.73, 21.526], [-0.415, 0.49, 21.516], [3.905, 5.088, 23.407], [-4.701, 5.08, 23.377], [-0.45, 5.079, 23.373], [-2.576, 7.393, 23.386], [1.786, 7.396, 23.474], [-0.45, 2.174, 23.465]]}}], "notes_on_the_results": {"why_null": "Values of interface_energy_J_per_m2 and interface_energy_with_no_reservoir_J_per_m2 that aren't known to be sound are left out.", "notes": ["in cell 1 one or more of the contact's atoms have at least four O neighbours, as in their oxide, which the mixed layer's thickness can miss; the barrier is that of this reacted interface", "at electron barriers under 0.37 eV the Fermi level is inside r²SCAN's own conduction band, whose electrons may hold the barrier up", "in its cell the two crystals have mixed, so the interface isn't abrupt: the barrier there is that of the mixed layer found, and not of the contact's own crystal and face, and the interface energy includes the heat of that reaction, as far as this thin cell and short search let it go", "the search could add or remove atoms at the chemical potentials given, as if from a reservoir", "the bulk lattices, and any relaxation that isn't's, with its printed forces, are from older builds, which hold a lanthanide's 4f shell in the core by other PAW files: pslibrary's, with an added f projector"]}, "run_times": ["structure search with the learned potential PET-MAD (178 atoms): 934 s on 16 vCPUs (AMD EPYC).", "r²SCAN relaxation in our DFT code (178 atoms): 191 s on 16 vCPUs (AMD EPYC).", "r²SCAN single point of a contact's cell in our DFT code (178 atoms): 167 s on 32 vCPUs (AMD EPYC).", "r²SCAN single point of the bulk semiconductor in our DFT code (4 atoms): 3 s on 16 vCPUs (AMD EPYC).", "r²SCAN single points of the bulk references in our DFT code, 5 runs (2 to 4 atoms): 3 to 8 s each on 8 vCPUs (AMD EPYC, Intel Xeon).", "r²SCAN single points of the bulk references in our DFT code (2 atoms): 5 s on 16 vCPUs (AMD EPYC)."]}